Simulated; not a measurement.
{"series": "Mo(CO)6* → Mo(CO)5* + CO* on tetragonal MoSi₂(112)", "what_changes": "the layer that covers the face", "about": "These values are gathered from the members' own records, and the series may have further members that aren't given here. A pair of members is compared in the methods that have both. The methods disagree on it if two put it in opposite orders, each by more than any stated margin, and it's otherwise too close to tell if one is within that margin. Signs are counted likewise. A percentage is null where the mean size is within the margin. Agreement between methods doesn't show that they're right.", "quantities": [{"quantity": "the top above the free molecule, in eV", "methods_and_checks": ["Plane-wave PAW DFT. rev-vdW-DF2 made the structures and vibrations, from starts that learned potentials proposed, and r²SCAN+rVV10, optB88-vdW and RPBE are single points on those structures. optB88-vdW is close kin to rev-vdW-DF2, so their agreement shows little. RPBE has no dispersion, so it binds large fragments too weakly, to the slab and to each other. A star marks what is adsorbed. Energies are electronic, with no zero-point energy unless they say so. PET-MAD ran with D3 dispersion. A covered cell keeps its whole layer, and no barrier to getting through that is counted. Against 15 barriers of small molecules on Ru, Rh, Ir and NiAl, derived from measurements (three are those of functionals that match molecular beams, one of them RPBE), the mean absolute error was 0.41 eV (46% of the mean size) in rev-vdW-DF2, 0.50 (55%) in r²SCAN+rVV10, 0.35 (39%) in optB88-vdW and 0.16 (18%) in RPBE. On average rev-vdW-DF2 put the 7 from the gas 0.56 eV (77%) too low, the 5 splittings on the surface 0.29 eV (31%) too low and the 3 recombinations 0.28 eV (22%) too high. In rev-vdW-DF2, 29 differences between them of over 0.2 eV (0.87 on average) were 58% off, and 86% had the right sign. So rev-vdW-DF2 missed our pass mark (0.2 eV and 25%, with differences under 50% off and 85% right in sign). RPBE met it. Trends between faces are barely tested. No measured case had a halogen, a precursor or a large ligand, or was on Mo or a silicide. That check is of clean faces. Among spectators only two values were checked, water's binding among O on Ru and CO's barrier to burning among O on Rh (with 0.44 of a layer, against the measured 0.5), and the mean absolute error was 0.18 eV (20% of the mean size) in rev-vdW-DF2, 0.33 (37%) in r²SCAN+rVV10, 0.18 (21%) in optB88-vdW and 0.27 (30%) in RPBE. These are too few for a pass."], "members": [{"member": "none", "rev-vdW-DF2": 0.14, "r²SCAN+rVV10": 0.14, "optB88-vdW": 0.07, "RPBE": 1.83}, {"member": "Cl*, 4 in the cell, or 2.4 a nm²", "note": "Its own record lists doubts.", "rev-vdW-DF2": 0.15, "r²SCAN+rVV10": -0.02, "optB88-vdW": 0.14, "RPBE": 2.13}, {"member": "N(CH3)2*, 6 in the cell, or 3.6 a nm²", "note": "Its own record lists doubts.", "rev-vdW-DF2": 1.19, "r²SCAN+rVV10": 0.86, "optB88-vdW": 1.13, "RPBE": 4.62}, {"member": "CH3*, 8 in the cell, or 4.8 a nm²", "note": "Its own record lists doubts. ", "rev-vdW-DF2": 2.5, "r²SCAN+rVV10": 2.61, "optB88-vdW": 2.1, "RPBE": 5.01}, {"member": "H*, 8 in the cell, or 4.8 a nm²", "note": "Its own record lists doubts.", "rev-vdW-DF2": 0.2, "r²SCAN+rVV10": 0.23, "optB88-vdW": 0.11, "RPBE": 1.83}, {"member": "I*, 8 in the cell, or 4.8 a nm²", "note": "Its own record lists doubts.", "rev-vdW-DF2": 0.95, "r²SCAN+rVV10": 0.77, "optB88-vdW": 0.82, "RPBE": 2.21}, {"member": "Cl*, 10 in the cell, or 6.1 a nm²", "note": "Its own record lists doubts.", "rev-vdW-DF2": 1.07, "r²SCAN+rVV10": 1.0, "optB88-vdW": 0.84, "RPBE": 2.0}, {"member": "Si*, 26 in the cell, or 15.7 a nm²", "note": "On the lowest proposed path DFT found no saddle, and its start relaxed straight to the products. Its own record lists doubts. ", "r²SCAN+rVV10": -0.71, "optB88-vdW": -1.15, "RPBE": 0.48}, {"member": "Mo*, 32 in the cell, or 19.4 a nm²", "note": "On the lowest proposed path DFT couldn't converge this step's saddle, so the barrier is only an estimate, which may be too high or too low. Its own record lists doubts.", "r²SCAN+rVV10": -6.02, "optB88-vdW": -4.93, "RPBE": -2.31}]}]}